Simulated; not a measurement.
{"formula": "MgCo6AsP3", "space_group": "Amm2", "property": "magnetic ground state among collinear orders", "method": {"name": "r²SCAN", "program": "dft", "known_error": "On metals of V to Ni other than oxides and halides in our tests, it told rightly whether a magnet has a net moment or is an antiferromagnet in 82 of 96, made strong magnets' net moments 14% too large on average, and gave moments to 13 of 22 that have no magnetic order. Its competing phases and elements may have used any of our builds. Put on one zero, their energies agreed within 0.13 meV per atom in nine of ten, but about one magnetic run in fifty ended in another state."}, "notes": ["The moments are spins alone, and a site's is that within a sphere whose radius is about 0.4 of its atom's shortest bond.", "A label such as Co1 counts that element's sites, in the structure's order.", "The polarisation is averaged over about 0.1 eV.", "Moments that are too large can reverse the polarisation's sign, as they do in iron.", "r²SCAN puts the magnetic metals Cr, Fe and Co too low in energy beside many of their compounds, so one that has been made can seem unstable, most of all where that element is among its competing phases.", "In our tests r²SCAN made most magnetic metals' net moments too large, a few by over half. A weak moment can be several times too large, and even a large one may not be real."], "caution": "Some of these results are doubtful; see the notes after them.", "structure": {"cell": {"a": 3.382, "b": 6.624, "c": 11.328}, "sites": [["Mg", "2a", 0, 0, 0], ["Co", "2a", 0, 0, 0.4733], ["Co", "2b", 0.5, 0, 0.8106], ["Co", "4d", 0, 0.2067, 0.2816], ["Co", "4e", 0.5, 0.1917, 0.6071], ["As", "2b", 0.5, 0, 0.1919], ["P", "2a", 0, 0, 0.6758], ["P", "4e", 0.5, 0.2222, 0.4166]], "relaxed_in": "r²SCAN", "starting_structure": "a calculated one from the Open Quantum Materials Database"}, "values": {"magnetic_order": "ferromagnetic", "kind_of_order_is_decided_in_this_method": false, "net_moment_μB_per_formula_unit": 2.28, "magnetisation_T": 0.21, "site_moments_μB": {"Co1": 0.54, "Co2": 0.36, "Co3": 0.51, "Co4": 0.33}, "spin_polarisation_at_fermi_level_percent": 24, "list_of_orders": [{"order": "parallel spins", "energy_meV_per_magnetic_atom": 0}, {"order": "spins opposed in none of the Co1–Co3 pairs at 2.57 Å and all of the Co1–Co1 pairs at 3.38 Å (0.6 μB on only half of the Co)", "energy_meV_per_magnetic_atom": 2.1}, {"order": "spins opposed in all of the Co1–Co3 pairs at 2.57 Å, none of the Co2–Co3 pairs at 2.60 Å, none of the Co2–Co4 pairs at 2.63 Å and none of the Co1–Co1 pairs at 3.38 Å", "energy_meV_per_magnetic_atom": 3.7}]}, "ground_state": {"method": "r²SCAN", "program": "dft", "energy_above_hull_meV_per_atom": 49}, "notes_on_the_results": {"notes": ["By their coarse meshes of k-points, the list's energies can be several meV off.", "The magnetic order is undecided, since the lowest states are too close to rank with confidence. One of them has opposed spins and no net moment, and the values are for another.", "This is the lowest state found from 26 collinear starts. The list's distances and energies, per Co, are from rougher runs with fewer k-points, on the structure relaxed from parallel spins. With the two compared states relaxed and with the full k-points, the best other state lies 1.3 meV per Co higher. The list leaves out further states, from +7.0 up."]}}